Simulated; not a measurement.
{"formula": "CdSnAsP", "space_group": "I2_12_12_1", "property": "point defect", "of": {"defect": "P on As's site"}, "method": {"name": "HSE06 supercell at one k-point, with the atoms held where r²SCAN+rVV10 left them after a search in PBEsol, and corrected for its size", "program": "VASP 6.6.1, with our DFT code for the band gap and the permittivities, and pydefect 0.10.1 for the correction", "known_error": "This sort of defect wasn't checked systematically, but donors' levels deeper than 0.1 eV were 0.3 eV from measured ones on average, and anion vacancies' 0.5 eV."}, "notes": ["An electron that might trap itself beside it wasn't sought. Only the nearest neighbours are listed, so longer bonds may be left out."], "caution": "Some of these results are doubtful; see the notes after them.", "values": {"host_band_gap_eV": 0.75, "stable_charges": [0], "transition_levels": []}, "structure": {"cell": {"a": 5.967, "b": 6.04, "c": 11.78}, "sites": [["Cd", "4c", 0, 0.25, 0.1157], ["Sn", "4c", 0, 0.25, 0.6237], ["As", "4a", 0.2479, 0, 0.25], ["P", "4b", 0.25, 0.5122, 0]], "relaxed_in": "r²SCAN+rVV10", "starting_structure": "a calculated one, made by putting other elements into a structure from the Materials Project or the Crystallography Open Database and relaxing it with the learned potential PET-OMat"}, "ground_state": {"method": "r²SCAN+rVV10", "program": "our DFT code", "energy_above_hull_meV_per_atom": 4, "magnetic_order": "none"}, "notes_on_the_results": {"notes": ["Charges from +2 to −2 were calculated, in a supercell of 48 atoms whose images lie 11.2 Å apart. There, at one mean-value k-point, away from Γ, VASP relaxed 15 defect structures with PBEsol, and then, with r²SCAN+rVV10, the best at each charge that the defect held. A relaxation stops, often at its first step in the second functional, once it is predicted to gain under 4 meV more in the first or 8 meV in the second, and that gain is counted. One that runs out of steps may have up to 50 meV left. The size correction (after Kumagai and Oba) uses a static permittivity of 13.5 to 14.3 by axis, from our DFT code's perturbation theory with r²SCAN. That functional gives this crystal a direct gap of only 0.42 eV, so the permittivity is a rough one, from a coarse k-mesh that avoids the points of high symmetry.", "VASP then ran HSE06 on one of the defect's structures and on the perfect cell, with the atoms held. Those are the states that were stable in r²SCAN or might become so, and the hybrid hasn't tested any other charge. The valence-band top is the perfect cell's highest level, moved by r²SCAN's step from its k-point to the true top, and the gap of 0.7 eV is HSE06's by our DFT code. These values leave out spin–orbit coupling, which narrows the ground state's gap by 0.04 eV.", "The defect is neutral at every Fermi level, with no level found in the gap. No positive state was found to be stable in the gap. No negative state was found to be stable in the gap.", "Counting from the valence-band top, the study from r²SCAN+rVV10's energies, in the same gap, has no level in the gap.", "At a charge of 0, it has 2 Sn at 2.53 Å and 2 Cd at 2.57 Å, where As had 2 Sn at 2.60 Å and 2 Cd at 2.64 Å.", "Another form of this crystal is 2 meV per atom lower, so this one may be unstable to a distortion that this supercell can't hold.", "The remaining notes are on the crystal's structure and ground state.", "In r²SCAN+rVV10, a gap as narrow as this crystal's is often half the real one, or less."]}, "run_times": {"this_property": ["Our DFT code, r²SCAN single point, 2 runs (8 atoms): 11 s (48 k-points) and 15 s (200 k-points) on 4 vCPUs (AMD EPYC).", "Our DFT code, r²SCAN single point with band energies (8 atoms, 135 k-points, bands at 115 k-points): 12 s on 16 vCPUs (AMD EPYC).", "Our DFT code, r²SCAN single point with band energies, 2 runs (8 atoms, bands at 4 k-points): 9 s (5×5×5 k-mesh) and 16 s (135 k-points) on 4 vCPUs (AMD EPYC).", "Our DFT code, HSE06 single point (8 atoms, 75 k-points): 52 s on 16 vCPUs (AMD EPYC).", "Our DFT code, r²SCAN DFPT permittivity and Born charges with their ground state (8 atoms, 48 k-points): 4.8 min on 4 vCPUs (AMD EPYC).", "Our DFT code, r²SCAN DFPT Γ-point phonons with their ground state (8 atoms, 48 k-points): 12 min on 16 vCPUs (AMD EPYC).", "pydefect, finite-size charge corrections, 14 runs: 2 s each on 4 vCPUs (AMD EPYC), summing to 28 s.", "Its runs, timed or not, include those on the perfect crystal, and the semilocal search for the defect's structures."]}}